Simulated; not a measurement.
{"formula": "MgTi2CoIr2Al2", "space_group": "P-4m2", "property": "magnetic moments under pressure", "method": {"name": "r²SCAN, from cells of slightly less and more volume with the shape and atoms relaxed, at 0 K", "program": "dft", "known_error": "In our tests of r²SCAN on three strongly magnetic metals, the net moment's fall with pressure was within 12% of the measured one in two of them, but three times too small in YFe₂, and in 29 crystals whose d ln m/d ln V was 1 or more, another meta-GGA found no magnetic order in half, and typically differed by a factor of two in the rest."}, "notes": ["The values leave out spin–orbit coupling.", "The remaining notes are on the crystal's structure and ground state.", "r²SCAN puts the magnetic metals Cr, Fe and Co too low in energy beside many of their compounds, so one that has been made can seem unstable, most of all where that element is among its competing phases.", "r²SCAN can give a metal moments that are too large, or that the real one lacks, and can choose the wrong order."], "structure": {"cell": {"a": 4.31, "c": 6.158}, "sites": [["Mg", "1a", 0, 0, 0], ["Ti", "2g", 0, 0.5, 0.2609], ["Co", "1c", 0.5, 0.5, 0.5], ["Ir", "1b", 0.5, 0.5, 0], ["Ir", "1d", 0, 0, 0.5], ["Al", "2g", 0, 0.5, 0.7382]], "relaxed_in": "r²SCAN", "starting_structure": "a calculated one from the Open Quantum Materials Database"}, "values": {"log_moment_slope_with_log_volume": 1.22, "hydrostatic_bulk_modulus_GPa": 176}, "ground_state": {"method": "r²SCAN", "program": "dft", "energy_above_hull_meV_per_atom": 38, "magnetic_order": "antiferromagnetic"}, "notes_on_the_results": {"notes": ["With 2% less and more volume (steps of 0.02 in ln V), and the shape and atoms relaxed, in the same magnetic order, the pressure changes by +3.67 and −3.37 GPa, which is a bulk modulus of 176 GPa. Each 1% of volume changes a by 0.30% and c by 0.40%.", "The integral of the spin density's size, which is 0.25 μB per atom, changes by −2.48% when squeezed and by +2.41% when stretched, so d ln m/d ln V is 1.22."]}, "run_times": {"this_property": ["r²SCAN relaxation in a fixed cell, 7 runs (16 atoms, 392 k-points, spin-polarised): from 45 s to 71 s (both of those: 2 steps) on 16 vCPUs (Intel Xeon), summing to 6.6 min."]}}